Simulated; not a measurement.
{"title": "Solution and diffusion of He in amorphous W₂N", "host": "amorphous W₂N", "guest": "He", "method": "Plane-wave PAW DFT in VASP 6.6.1, as means over periodic cells of 100 to 120 atoms that learned potentials quenched. The learned potential PET-MAD-S 1.6 mapped the guest's sites and hops. r²SCAN chose among them, and relaxed the lowest site and the highest saddle. PBEsol and RPBE are single points on those structures, scaled to their own volumes of the host, and may themselves prefer others. The searches, relaxations and vibrations used 400 eV, the k-point (¼, ¼, ¼), Gaussian smearing of 0.15 eV and, for most elements, cheaper PAW files. The final single points used 500 eV, a shifted 2×2×2 mesh and smearing of 0.1 eV, extrapolated to none, with the files He_GW, N_GW_new, W_sv. Atoms were moved without spin. r²SCAN's final run was repeated from starting moments for the glass alone, and for another structure if that or a rough test of its own gained over 0.01 eV. The lower counts, and the other methods have no spin. r²SCAN favours moments, so a few μB in a cell needn't mean that the real glass is magnetic. The potential's own forces on the glass alone were subtracted from it, and we added weak springs against the glass's rearrangements, which it puts too low. Sites and tops were ranked by DFT's single points, less the potential's estimate of their further relaxation, and it also chose the steps of DFT's relaxations. The highest saddle was converged on DFT's forces, has a negative curvature along its mode, and was relaxed to both sides. The energies of the other sites and tops are r²SCAN's single points at structures that the potential relaxed, and so are too high, and can lie over the converged saddle. The chain's neighbours and jumps are all the potential's, and its sample of places is spread evenly over the potential's ranking.", "lab_check": "This sort of case hasn't been checked against measurements. For H in metallic glasses, the same calculation mostly gave barriers that were too high, by 30 to 80%, and too low a D.", "known_errors": "Six cells with H, O or F were repeated in r²SCAN in four ways: on a 3×3×3 mesh, at 600 eV with more exact PAW files, relaxed on the final settings, and in a second program (our DFT code). The activation energy of diffusion moved by at most 0.08 eV or 6%, and the solution energy by at most 0.03 eV or 14% for H, and 0.11 eV or 3% for O and F. The search can err by more. A harder map, from another seed, changed neither energy in three cells with H. In six with O or F it left the solution energy alone, and changed the activation energy by −7 to +3%, or once by −13% through a fall of the glass's own. In three with Cl it moved the solution energy by −0.9 to +0.2 eV (up to 70%), and the activation energy by −8 to +39%. Relaxing four more sites in DFT gave a lower total energy in 2 of 12 cells with O or F, by 8 and 24% of the activation energy, perhaps through falls of the glass's own. No other guest had these tests. They came before a further search, with the guest in each host atom's place, which a cell names if it had it. Between the cells of one glass, the activation energy of diffusion has a standard deviation of about 15%. The solution energy's is 0.06 eV for H in alloys and 0.2 eV in nitrides and carbides (of a typical 0.4 eV), 0.2 to 0.3 eV for N, O and F (about 10%), 0.3 to 0.4 eV for B, C and Cl (35 to 50%), and 0.2, 0.45 and 0.7 eV for He, S and Ar (about 20%). Br's is 0.7 eV, as large as its typical value. A smaller difference between two hosts may be chance.", "the_host": {"cells": "3 periodic cells with no surface, chosen from four or five for a low energy and no strong Bragg peak, though so small a cell can be partly ordered or demixed. Learned potentials quenched them from the melt (PET-MAD-S 1.6 at about 300 K/ps), with springs to keep hot anions from pairing. The learned PET-MAD-S 1.6 annealed each briefly and kept whichever of 520 or more local disturbances, swaps of unlike atoms among them, lowered it, and r²SCAN relaxed it to about zero stress, in our DFT code, which also gave its density and modulus. Such a glass can still settle further, and a deposited film can be more porous, less pure or crystalline.", "atoms_in_a_cell": {"N": 36, "W": 72}, "density_g_cm3": 16.05, "rough_bulk_modulus_GPa": 280.0}, "definitions": "The guest is one added, neutral atom in a cell of fixed size. No atom is taken out, so a slow reaction with the film could end lower. Its solution energy is that of the lowest site found, over the glass and one atom's share of He gas, in the same method. The activation energy of permeation is that of the highest saddle on the lowest chain of hops found that repeats without end, in whichever direction is easiest, from the same zero, and can be negative. That of diffusion is the difference of the two. Both are for a dilute guest that has found the lowest site, with no pores, surfaces or other guests, and none of the three includes vibrations. A chain restores the glass once in each period, so any easier way that leaves it changed, as by trading places with its atoms, is missed. Sites at which the potential shows that the glass has had a fall of its own aren't used. Where DFT still finds that the glass's moves at the site or the saddle lower it without the guest, that energy counts from the lower glass. The guest's own damage can hide such a fall, and none is taken out of the total energies of the chain and the other places. Vibrations are the guest's own, harmonic, with the host held, and at the saddle the two highest count. All three can be real there, since the unstable mode also moves the host. A zero-point term is to be added to its energy. D can be off by several orders of magnitude, and by most when cold. It's the chain's mean squared jump times the quantum harmonic rate from the lowest site over the highest saddle, with no tunnelling, no other sites filled and no other saddles. Its mean over the cells is geometric. A partial volume comes from the rise in pressure and the host's rough bulk modulus, and so does the estimated change at a relaxed volume, which isn't included in any value. Neighbours are at most 15% farther than the nearest atom, or 28% once each distance is divided by the sum of the two covalent radii. atoms_near gives the x, y and z from the guest, in Å, of the atoms within 3.4 Å. Charges are Bader's.", "means_over_the_cells": {"solution_energy_eV": {"r²SCAN": 0.98, "PBEsol": 0.96, "RPBE": 1.18}, "activation_energy_of_permeation_eV": {"r²SCAN": 4.18, "PBEsol": 4.12, "RPBE": 4.25}, "activation_energy_of_diffusion_eV": {"r²SCAN": 3.17, "PBEsol": 3.13, "RPBE": 3.04}, "zero-point_terms_eV": {"r²SCAN": {"solution_energy": 0.08, "activation_energy_of_permeation": 0.1, "activation_energy_of_diffusion": 0.01}}, "log10_of_D_in_m²_per_s": {"25 °C": {"r²SCAN": -60.5, "PBEsol": -59.9, "RPBE": -58.4, "spread": 2.2}, "100 °C": {"r²SCAN": -49.7, "PBEsol": -49.2, "RPBE": -48.0, "spread": 1.7}, "400 °C": {"r²SCAN": -30.5, "PBEsol": -30.2, "RPBE": -29.5, "spread": 1.0}}, "log10_of_the_ideal_gas's_pressure_in_bar_that_half_fills_the_lowest_site": {"25 °C": {"r²SCAN": 23.3, "PBEsol": 23.0, "RPBE": 26.7, "spread": 3.7}, "100 °C": {"r²SCAN": 19.8, "PBEsol": 19.6, "RPBE": 22.5, "spread": 3.0}, "400 °C": {"r²SCAN": 13.7, "PBEsol": 13.5, "RPBE": 15.2, "spread": 1.6}}}, "methods_agree_on_the_sign_of": {"solution_energy": true, "activation_energy_of_permeation": true}, "methods'_spread_as_a_%_of_the_activation_energy_of_diffusion": 4, "by_cell": {"cell 1": {"search": "On the potential, 220 starts, 100 shakes of the lower sites and 204 rough paths gave sites at 44 places over 1 Å apart, and 25 saddles. No saddles were found to join 5 of the paths that were refined, which count by their highest points. Of its 69 minima, 1 wasn't used, as the glass there had made a move that, on the potential, also lowers it without the guest. In its further search for the lowest site, 1077 starts had the guest in a host atom's place, and that atom in a hole beside it.", "solution_energy_eV": {"r²SCAN": 0.92, "PBEsol": 0.92, "RPBE": 1.12}, "no_activation_energy": "DFT converged no saddle at the highest top of the lowest chain. r²SCAN's single point at the potential's structure for that top lies 3.74 eV over the lowest site, in total energy on the searches' settings.", "r²SCAN": {"lowest_site": {"neighbours_Å": "N 2.14, N 2.26, N 2.38, N 2.45, W 2.57, W 2.82, W 2.85, W 2.86, W 2.95, W 3.23, W 3.23, W 3.27", "charge_e": -0.06, "cell's_moment_μB": {"with_the_guest": 0.0, "glass_alone": 0.0}, "wavenumbers_per_cm": "253, 406, 647", "partial_volume_Å³": 2.7, "estimated_change_at_a_relaxed_volume_eV": -0.03, "host's_largest_move_Å": "N 0.19", "without_the_guest": "the glass relaxes back", "atoms_near": "N -0.07 1.85 -1.08; N 0.70 -2.10 -0.47; N -1.15 -0.60 1.99; N 1.19 1.22 1.77; W -0.78 -2.32 0.79; W -1.50 2.39 0.17; W 1.63 -1.31 -1.95; W 0.76 -0.46 2.71; N 0.14 -0.57 -2.85; W 1.45 2.56 0.27; W 2.24 -2.13 0.95; W -2.98 -0.74 1.02; W 1.11 1.48 -2.70"}, "total_energies_over_the_lowest_site's_on_the_searches'_settings_eV": {"an_even_sample_of_the_places": [["3 N, 7 W", 0.53], ["2 N, 2 W", 1.86], ["3 N, 2 W", 2.17], ["1 N, 1 W", 2.49], ["2 N, 2 W", 2.87], ["1 N, 2 W", 2.9], ["2 W", 3.81], ["4 W", 3.75], ["1 N, 4 W", 4.34], ["2 N, 3 W", 4.57]]}}}, "cell 2": {"search": "On the potential, 220 starts, 100 shakes of the lower sites and 489 rough paths gave sites at 59 places over 1 Å apart, and 43 saddles. No saddles were found to join 14 of the paths that were refined, which count by their highest points. In its further search for the lowest site, 1119 starts had the guest in a host atom's place, and that atom in a hole beside it.", "solution_energy_eV": {"r²SCAN": 0.83, "PBEsol": 0.81, "RPBE": 1.03}, "activation_energy_of_permeation_eV": {"r²SCAN": 4.34, "PBEsol": 4.33, "RPBE": 4.37}, "activation_energy_of_diffusion_eV": {"r²SCAN": 3.51, "PBEsol": 3.53, "RPBE": 3.34}, "r²SCAN": {"lowest_site": {"neighbours_Å": "N 2.17, N 2.31, N 2.31, N 2.42, W 2.69, W 2.87, W 2.93, W 2.96, W 3.02, W 3.05, W 3.06, W 3.11", "charge_e": -0.05, "cell's_moment_μB": {"with_the_guest": 0.0, "glass_alone": 0.0}, "wavenumbers_per_cm": "302, 403, 609", "partial_volume_Å³": 2.3, "estimated_change_at_a_relaxed_volume_eV": -0.03, "host's_largest_move_Å": "N 0.17", "without_the_guest": "the glass relaxes back", "atoms_near": "N 1.82 1.19 -0.11; N -0.66 -1.71 -1.41; N -2.04 0.80 0.74; N 1.69 -1.68 0.44; N -1.14 -2.06 1.19; N 0.91 0.89 2.36; W -2.39 -1.23 -0.18; W 0.63 -1.68 2.24; W 2.69 -0.05 1.18; W 1.51 1.56 -2.01; N 1.79 -0.60 -2.33; W 1.04 2.61 1.12; W -1.18 1.07 2.60; W -1.56 -0.25 -2.62; W 0.18 -3.10 -0.07; N -0.24 1.19 -3.12"}, "highest_saddle": {"neighbours_Å": "W 1.74, N 1.86, N 1.98", "charge_e": -0.09, "cell's_moment_μB": {"with_the_guest": 0.0, "glass_alone": 0.0}, "wavenumbers_per_cm": "121, 803, 1187", "partial_volume_Å³": 10.7, "estimated_change_at_a_relaxed_volume_eV": -0.19, "host's_largest_move_Å": "N 0.50", "without_the_guest": "the glass relaxes to another state, at -0.05 eV on the searches' settings", "atoms_near": "W 1.45 -0.40 0.88; N 0.43 0.77 -1.64; N -1.98 -0.15 -0.01; W -1.15 -0.25 2.02; W -1.28 -0.15 -2.04; N 1.74 1.60 0.53; W -1.67 -2.25 -0.41; N 1.63 -2.36 0.54; W -2.36 1.85 0.07; W 1.94 -0.31 -2.30; N -0.72 2.93 -0.36; W 0.13 2.68 1.46; N -0.07 -2.76 -1.66; W 0.04 -2.78 1.70; W 0.17 2.62 -2.08"}, "total_energies_over_the_lowest_site's_on_the_searches'_settings_eV": {"an_even_sample_of_the_places": [["1 N, 1 W", 1.37], ["3 N, 3 W", 1.96], ["2 N, 3 W", 2.36], ["2 N, 2 W", 2.42], ["1 W", 2.63], ["3 N, 1 W", 3.05], ["3 N, 3 W", 3.42], ["1 N, 3 W", 3.35], ["2 W", 4.41], ["1 N, 4 W", 4.77]], "one_period_of_the_chain": [{"from": "3 N, 3 W", "site_eV": 2.58, "jump_Å": 2.6, "through": "2 N, 2 W", "converged_saddle_eV": 3.37}, {"from": "4 N, 4 W", "site_eV": 2.61, "jump_Å": 3.0, "through": "3 N, 3 W", "rough_path's_top_eV": 3.11}, {"from": "3 N, 2 W", "site_eV": 2.56, "jump_Å": 1.2, "saddle": "none on the potential"}, {"from": "2 N, 1 W", "site_eV": 3.24, "jump_Å": 1.8, "through": "1 N, 2 W", "top_eV": 3.25}, {"from": "3 N, 2 W", "site_eV": 3.01, "jump_Å": 1.2, "through": "2 N, 1 W", "top_eV": 3.27}, {"from": "3 N, 1 W", "site_eV": 2.89, "jump_Å": 1.2, "through": "2 N, 6 W", "top_eV": 2.79}, {"from": "3 N, 2 W", "site_eV": 2.68, "jump_Å": 0.8, "through": "3 N, 1 W", "top_eV": 2.82}, {"from": "2 N, 2 W", "site_eV": 2.51, "jump_Å": 1.6, "through": "2 N, 5 W", "top_eV": 2.97}, {"from": "3 N, 3 W", "site_eV": 2.61, "jump_Å": 2.1, "through": "1 N, 1 W", "converged_saddle_eV": 3.24}, {"from": "1 N, 1 W", "site_eV": 3.46, "jump_Å": 1.6, "through": "2 N, 5 W", "top_eV": 3.63}]}}}, "cell 3": {"search": "On the potential, 220 starts, 100 shakes of the lower sites and 176 rough paths gave sites at 56 places over 1 Å apart, and 32 saddles. No saddles were found to join 7 of the paths that were refined, which count by their highest points. In its further search for the lowest site, 1129 starts had the guest in a host atom's place, and that atom in a hole beside it.", "solution_energy_eV": {"r²SCAN": 1.18, "PBEsol": 1.17, "RPBE": 1.4}, "activation_energy_of_permeation_eV": {"r²SCAN": 4.01, "PBEsol": 3.91, "RPBE": 4.14}, "activation_energy_of_diffusion_eV": {"r²SCAN": 2.83, "PBEsol": 2.74, "RPBE": 2.74}, "r²SCAN": {"lowest_site": {"neighbours_Å": "N 2.20, W 2.22, N 2.23, N 2.24, W 2.40, N 2.46, N 2.50, W 2.77", "charge_e": -0.06, "cell's_moment_μB": {"with_the_guest": 0.0, "glass_alone": 0.0}, "wavenumbers_per_cm": "369, 440, 627", "partial_volume_Å³": 3.3, "estimated_change_at_a_relaxed_volume_eV": -0.04, "host's_largest_move_Å": "N 0.22", "without_the_guest": "the glass relaxes back", "atoms_near": "N 2.05 -0.19 0.79; W -0.61 -1.02 -1.88; N -1.81 0.52 -1.19; N -1.84 -0.41 1.21; W 1.74 1.65 0.16; N 0.32 2.27 -0.90; N 0.73 -2.20 -0.92; N 1.06 -0.07 -2.42; W -0.80 0.46 2.61; N 0.53 -1.17 2.69; W 1.76 -2.20 1.22; W -2.93 -1.05 -0.34; W -0.93 -3.01 -0.05; W -2.80 1.38 0.74; N -1.37 2.34 2.05"}, "highest_saddle": {"neighbours_Å": "W 1.85, W 2.04", "charge_e": -0.14, "cell's_moment_μB": {"with_the_guest": 0.0, "glass_alone": 0.0}, "wavenumbers_per_cm": "291, 397, 821", "partial_volume_Å³": 6.1, "estimated_change_at_a_relaxed_volume_eV": -0.08, "host's_largest_move_Å": "W 0.34", "without_the_guest": "the glass relaxes back", "atoms_near": "W -0.64 -0.94 1.46; W 0.04 -0.79 -1.88; N 1.27 0.09 1.88; W 2.40 0.18 0.12; W -2.12 1.01 -0.64; W 0.64 1.86 -1.84; N 0.79 -2.41 1.06; N 2.07 -1.32 -1.43; W 1.15 2.18 1.88; W -0.52 -3.17 -0.36; N 2.54 1.60 -1.28; W -0.46 3.24 0.04"}, "total_energies_over_the_lowest_site's_on_the_searches'_settings_eV": {"an_even_sample_of_the_places": [["4 N, 3 W", 1.06], ["3 N, 2 W", 1.68], ["4 N, 2 W", 2.02], ["1 N, 1 W", 1.91], ["2 N, 3 W", 2.43], ["2 W", 2.72], ["3 W", 2.73], ["2 N, 3 W", 3.42], ["2 N, 4 W", 3.36], ["4 W", 4.33]], "one_period_of_the_chain": [{"from": "2 W", "site_eV": 2.72, "jump_Å": 3.9, "through": "1 N, 3 W", "converged_saddle_eV": 2.8}, {"from": "1 N, 2 W", "site_eV": 1.96, "jump_Å": 1.0, "through": "1 N, 1 W", "top_eV": 2.16}, {"from": "1 W", "site_eV": 1.1, "jump_Å": 1.2, "through": "3 N, 6 W", "top_eV": 1.13}, {"from": "4 N, 3 W", "site_eV": 1.06, "jump_Å": 1.5, "through": "2 N, 2 W", "top_eV": 2.46}, {"from": "4 N, 2 W", "site_eV": 2.02, "jump_Å": 1.1, "through": "4 N, 6 W", "top_eV": 1.87}, {"from": "2 N, 1 W", "site_eV": 1.74, "jump_Å": 3.7, "through": "2 N, 1 W", "converged_saddle_eV": 2.61}, {"from": "1 N, 1 W", "site_eV": 1.43, "jump_Å": 2.7, "through": "1 N, 3 W", "converged_saddle_eV": 2.76}, {"from": "2 N, 2 W", "site_eV": 2.02, "jump_Å": 0.7, "through": "2 N, 2 W", "top_eV": 2.2}, {"from": "2 N, 3 W", "site_eV": 2.02, "jump_Å": 3.1, "through": "3 W", "top_eV": 2.84}, {"from": "1 N, 2 W", "site_eV": 2.58, "jump_Å": 0.9, "through": "1 N, 7 W", "top_eV": 2.81}]}}}}, "doubts": ["Some of these results are doubtful; see the notes after them."], "notes_on_the_results": {"doubts": ["In cell 1, the guest at another site set off a fall of the glass's own, of 0.40 eV in r²SCAN on the searches' settings, so this cell isn't fully settled. Counted from that lower glass, the site was less deep.", "The mean activation energies are over only 2 of the 3 cells."]}, "run_times": ["r²SCAN relaxation of the glass alone, in VASP, 3 runs (108 atoms): 594 to 3,598 s each on 16 vCPUs (Intel Xeon).", "a map of the guest's sites and hops on the learned potential PET-MAD-S 1.6, 3 runs (109 atoms): 2,278 to 5,354 s each on 32 vCPUs (AMD EPYC, Intel Xeon).", "r²SCAN single points, relaxations and vibrations at the guest's sites, in VASP, 4 runs (109 atoms): 759 to 3,270 s each on 32 vCPUs (AMD EPYC, Intel Xeon).", "final r²SCAN single point without spin, in VASP, 9 runs (108 to 109 atoms): 782 to 1,670 s each on 32 vCPUs (AMD EPYC, Intel Xeon).", "final r²SCAN single point with spin, in VASP, 3 runs (108 atoms): 2,377 to 2,648 s each on 32 vCPUs (AMD EPYC, Intel Xeon).", "r²SCAN single points with and without spin, in VASP, 6 runs (108 to 109 atoms): 550 to 884 s each on 16 vCPUs (AMD EPYC, Intel Xeon).", "final PBEsol single point without spin, in VASP, 9 runs (108 to 109 atoms): 405 to 619 s each on 32 vCPUs (AMD EPYC, Intel Xeon).", "final RPBE single point without spin, in VASP, 9 runs (108 to 109 atoms): 481 to 977 s each on 32 vCPUs (AMD EPYC, Intel Xeon).", "r²SCAN relaxation of the glass with its guest taken out, in VASP, 7 runs (108 atoms): 418 to 1,257 s each on 16 vCPUs (AMD EPYC, Intel Xeon).", "r²SCAN single points, saddles and vibrations along the guest's chains of hops, in VASP, 3 runs (109 atoms): 16,680 to 27,774 s each on 32 vCPUs (AMD EPYC, Intel Xeon).", "the guest in the host's atoms' places, on the learned potential PET-MAD-S 1.6, 3 runs (109 atoms): 1,249 to 2,182 s each on 32 vCPUs (AMD EPYC).", "r²SCAN single points of the guest's gas or crystal, in VASP (1 atoms): 38 s on 16 vCPUs (Intel Xeon).", "PBEsol single points of the guest's gas or crystal, in VASP (1 atoms): 30 s on 16 vCPUs (AMD EPYC).", "RPBE single points of the guest's gas or crystal, in VASP (1 atoms): 28 s on 16 vCPUs (AMD EPYC)."]}